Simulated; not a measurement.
{"formula": "Sc5AuGa2", "space_group": "I4/mcm", "property": "plasma frequency and Fermi velocity", "method": {"name": "r²SCAN", "program": "The DFT code and BoltzTraP2 26.3.1", "known_error": "In our tests on 28 metals, its plasma frequencies missed the measured ones by 13% in the median and were mostly too high, most of all in the magnets Fe and FeSn, at 1.7 and 2.6 times the measured."}, "notes": ["BoltzTraP2 interpolated the bands from 1221 irreducible k-points. The sums over the Fermi surface are at 300 K, without spin–orbit coupling. The plasma frequency is Drude's, unscreened. All electrons are taken to have one mean free path λ, which isn't calculated. Correlations that make electrons heavier are left out."], "values": {"plasma_frequency_eV": 1.69, "rms_fermi_velocity_1e5_m_per_s": 1.62, "resistivity_times_mean_free_path_1e-16_ohm_m2": 30.8, "lowest_plasma_frequency_eV": 1.21, "highest_plasma_frequency_eV": 1.89, "resistivity_times_mean_free_path_along_best_axis_1e-16_ohm_m2": 25.8, "resistivity_times_mean_free_path_along_worst_axis_1e-16_ohm_m2": 50.3}, "structure": {"cell": {"a": 7.044, "c": 13.464}, "sites": [["Sc", "4c", 0, 0, 0], ["Sc", "16l", 0.1711, 0.6711, 0.1471], ["Au", "4a", 0, 0, 0.25], ["Ga", "8h", 0.3744, 0.8744, 0]], "relaxed_in": "r²SCAN", "starting_structure": "a calculated one from the Alexandria database"}, "ground_state": {"method": "r²SCAN", "program": "dft", "energy_above_hull_meV_per_atom": 49, "magnetic_order": "none"}, "notes_on_the_results": {"notes": ["The plasma frequency is 1.89 eV in the ab plane and 1.21 along c, with a root mean square of 1.69. On their own k-mesh, these sums have 0.87 states per eV and atom at the Fermi level.", "The resistivity times λ is 25.8 × 10⁻¹⁶ Ω m² in the ab plane and 50.3 along c, with a harmonic mean of 30.8."]}, "run_times": {"this_property": ["r²SCAN single point with band energies, 9 runs (16 atoms, 147 k-points): from 10 s (bands at 30 k-points) to 91 s (bands at 320 k-points) on 16 vCPUs, summing to 6.4 min.", "BoltzTraP2, band interpolation and Boltzmann transport, 5 runs (16 atoms): from 4 s (12 bands, 30 irreducible k-points) to 13 s (14 bands, 1,221 irreducible k-points) on 4 vCPUs (AMD EPYC), summing to 31 s.", "Together these used 1.7 vCPU-hours."]}}